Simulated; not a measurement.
{"formula": "TlAg3Cl2F6", "space_group": "C2/m", "property": "orbital make-up of the electronic states", "method": {"name": "r²SCAN, with Löwdin's projections of the states", "program": "our DFT code", "known_error": "In our tests on 61 crystals, our DFT code and VASP agreed within 0.05 eV on a centre and 1 point on a share nine times in ten, but another choice of orbitals often changes a share by 10 to 60% of itself, and typically moves a centre by 0.1 eV, or by 0.3 for an early metal's d and 0.7 for a metal's p."}, "notes": ["Our DFT code projects the states on free atoms' orbitals, made orthogonal by Löwdin's method, and our own script averages over energy, so counts and shares are approximate.", "A shell's centre is the mean energy of the middle 80% of its filled states, over all its element's atoms, and its marks are the means around their 10% and 90% points. Its count includes its share of the bonds, so a formally empty shell has one too.", "What a shell has below the lowest energy that is counted, as in the 2s bands of N, O and F, is left out, so its count can be short.", "Energies are from the valence-band top, and states are counted down to −12 eV, or −17 for Tl 6s. A shell may have gaps between its marks, so its centre is a mean and needn't be a level. Weight in a distant band can pull a mark far out, and the centre too.", "The shares of the highest filled and the lowest empty state are means over any states that are degenerate with them. Those within 0.3 eV can differ, since a flatter band nearby can outweigh that state.", "The rest of the states lies in shells that aren't named, such as most elements' outer s, or in no orbital, as between the atoms. Most metals' empty p shells aren't projected on, so their neighbours' counts and shares take in part of that weight.", "These states are calculated without spin–orbit coupling, which would split Tl 6p.", "The remaining notes are on the crystal's structure and ground state.", "r²SCAN can choose the wrong magnetic order, or give one to a crystal that really has none."], "caution": "The crystal's structure or ground state is in some doubt; see the notes after the results.", "structure": {"cell": {"a": 12.694, "b": 6.824, "c": 4.825, "beta": 93.22}, "sites": [["Tl", "2a", 0, 0, 0], ["Ag", "2d", 0, 0.5, 0.5], ["Ag", "4e", 0.25, 0.25, 0], ["Cl", "4i", 0.3254, 0, 0.7055], ["F", "4i", 0.164, 0, 0.1959], ["F", "8j", 0.0692, 0.2319, 0.7635]], "relaxed_in": "r²SCAN", "starting_structure": "a calculated one from the Alexandria database"}, "values": {"filled_shells": {"Tl 6s": {"electrons_per_atom": 0.7, "centre_eV": -6.19, "lower_mark_eV": -6.4, "upper_mark_eV": -3.6}, "Tl 6p": {"electrons_per_atom": 0.5, "centre_eV": -4.05, "lower_mark_eV": -5.1, "upper_mark_eV": -1.6}, "Ag 4d": {"electrons_per_atom": 9.6, "centre_eV": -2.46, "lower_mark_eV": -4.6, "upper_mark_eV": -0.8}, "Cl 3p": {"electrons_per_atom": 5.4, "centre_eV": -3.08, "lower_mark_eV": -5.2, "upper_mark_eV": -0.8}, "F 2p": {"electrons_per_atom": 5.6, "centre_eV": -3.34, "lower_mark_eV": -5.2, "upper_mark_eV": -1.6}}, "shares_within_0.3_eV_of_the_valence_band_top_percent": {"Ag 4d": 51, "Cl 3p": 28, "F 2p": 18, "the rest": 3}, "shares_within_0.3_eV_of_the_conduction_band_bottom_percent": {"Ag 4d": 50, "Cl 3p": 30, "F 2p": 16, "the rest": 3}, "shares_of_the_highest_filled_state_percent": {"Ag 4d": 49, "Cl 3p": 31, "F 2p": 16, "Tl 6s": 1, "the rest": 3}, "shares_of_the_lowest_empty_state_percent": {"Ag 4d": 51, "Cl 3p": 29, "F 2p": 15, "Tl 6s": 1, "the rest": 3}}, "ground_state": {"method": "r²SCAN", "program": "our DFT code", "energy_above_hull_meV_per_atom": 48, "magnetic_order": "antiferromagnetic"}, "notes_on_the_results": {"notes": ["The remaining notes are on the crystal's structure and ground state.", "Without a U, the gap in r²SCAN of a compound with moments on an open d shell can be several times too narrow."]}, "run_times": {"this_property": ["Our DFT code, r²SCAN single point with density of states (24 atoms, 120 k-points, 480-point k-mesh for the density of states, spin-polarised): 2.1 min on 16 vCPUs (Intel Xeon)."]}}